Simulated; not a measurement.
{"formula": "KTiVF6", "space_group": "C2/c", "property": "orbital make-up of the electronic states", "method": {"name": "r²SCAN+U (U = 1.4 eV on Ti and 1 eV on V), with Löwdin's projections of the states", "program": "our DFT code", "known_error": "In our tests on eleven compounds of Cr to Ni, VASP's U, which acts on other orbitals than our DFT code's, gave the d states 1 to 9 points more of the valence edge, in one made the lowest empty state another band's, and moved the d states' centre up by up to 0.4 eV and the anion's p down by up to 0.6 in the five where those were compared, while another choice of orbitals often changes a share by 10 to 60% of itself."}, "notes": ["Our DFT code projects the states on free atoms' orbitals, made orthogonal by Löwdin's method, and our own script averages over energy, so counts and shares are approximate.", "A shell's centre is the mean energy of the middle 80% of its filled states, over all its element's atoms, and its marks are the means around their 10% and 90% points. Its count includes its share of the bonds, so a formally empty shell has one too.", "What a shell has below the lowest energy that is counted, as in the 2s bands of N, O and F, is left out, so its count can be short.", "Energies are from the valence-band top, and states are counted down to −12 eV, or −17 for K 3p. A shell may have gaps between its marks, so its centre is a mean and needn't be a level. Weight in a distant band can pull a mark far out, and the centre too.", "The U lowers the filled states of the shell that it acts on and raises the empty ones, so these figures depend on its size.", "The shares of the highest filled and the lowest empty state are means over any states that are degenerate with them. Those within 0.3 eV can differ, since a flatter band nearby can outweigh that state.", "The rest of the states lies in shells that aren't named, such as most elements' outer s, or in no orbital, as between the atoms. Most metals' empty p shells aren't projected on, so their neighbours' counts and shares take in part of that weight.", "The remaining notes are on the crystal's structure and ground state.", "The crystal's structure is within 0.1 Å of space group P-31c.", "In our tests on five chlorides and bromides, the gap in r²SCAN with a U was up to 1.5 eV too narrow. We have tested no fluoride, whose gap may be several eV too narrow.", "r²SCAN+U can choose the wrong magnetic order, or give one to a crystal that really has none.", "With a U, an order of the d orbitals can distort a crystal far more than it really does."], "caution": "The crystal's structure or ground state is in some doubt; see the notes after the results.", "values": {"filled_shells": {"K 3p": {"electrons_per_atom": 6.0, "centre_eV": -13.59, "lower_mark_eV": -13.6, "upper_mark_eV": -13.5}, "Ti 3d": {"electrons_per_atom": 1.9, "centre_eV": -4.11, "lower_mark_eV": -7.3, "upper_mark_eV": -0.5}, "V 3d": {"electrons_per_atom": 3.4, "centre_eV": -0.72, "lower_mark_eV": -6.5, "upper_mark_eV": 0.0}, "F 2p": {"electrons_per_atom": 5.6, "centre_eV": -6.23, "lower_mark_eV": -7.2, "upper_mark_eV": -5.4}}, "shares_within_0.3_eV_of_the_valence_band_top_percent": {"V 3d": 91, "F 2p": 7, "Ti 3d": 2, "the rest": 1}, "shares_within_0.3_eV_of_the_conduction_band_bottom_percent": {"Ti 3d": 88, "F 2p": 9, "the rest": 2}, "shares_of_the_highest_filled_state_percent": {"V 3d": 88, "F 2p": 9, "Ti 3d": 2, "the rest": 1}, "shares_of_the_lowest_empty_state_percent": {"Ti 3d": 88, "F 2p": 10, "the rest": 2}}, "structure": {"cell": {"a": 5.47, "b": 9.54, "c": 11.116, "beta": 90}, "sites": [["K", "4a", 0, 0, 0], ["Ti", "4e", 0, 0.334, 0.25], ["V", "4e", 0, 0.6678, 0.25], ["F", "8f", 0.1296, 0.4932, 0.1552], ["F", "8f", 0.171, 0.1884, 0.1553], ["F", "8f", 0.192, 0.1824, 0.6526]], "relaxed_in": "r²SCAN+U (U = 1.4 eV on Ti and 1 eV on V)", "starting_structure": "a calculated one from the Alexandria database"}, "ground_state": {"method": "r²SCAN+U", "program": "our DFT code", "energy_above_hull_meV_per_atom": 44, "magnetic_order": "antiferromagnetic"}, "notes_on_the_results": {"notes": ["The highest energy at which K 3p holds most of the states is −13.53 eV, and the next band begins 5.95 eV above that.", "The remaining notes are on the crystal's structure and ground state.", "The crystal's relaxation began in space group P-31c with 18 atoms in the primitive cell, and didn't keep that symmetry.", "The electrons with a U may settle in several states, and this is the lowest that a search found in this cell."]}, "run_times": {"this_property": ["Our DFT code, r²SCAN+U single point with density of states (36 atoms, 45 k-points, 300-point k-mesh for the density of states, spin-polarised): 7.4 min on 16 vCPUs (Intel Xeon)."]}}